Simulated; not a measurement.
{"formula": "CaIr2As2", "space_group": "P3_221", "property": "spin–orbit splittings at the band edges", "method": {"name": "r²SCAN with spin–orbit coupling", "program": "dft", "known_error": "In our tests on 11 semiconductors with no atom heavier than tellurium, r²SCAN's split-off energies were typically 5% under the measured ones (in Carrier and Wei, arXiv:cond-mat/0403409), while its gaps are usually too narrow, and its spin splittings have had only one test against measurement (Sakano et al., arXiv:1205.3005)."}, "notes": ["The bands, and so the gap, were made self-consistent with spin–orbit coupling, with no atom moved.", "Coordinates of k are in the reciprocal axes of the conventional cell."], "caution": "Some of these results are doubtful; see the notes after them.", "structure": {"cell": {"a": 6.856, "c": 7.332}, "sites": [["Ca", "3a", 0.3951, 0, "2/3"], ["Ir", "3a", 0.8683, 0, "2/3"], ["Ir", "3b", 0.4773, 0, "1/6"], ["As", "6c", 0.1088, 0.7682, 0.0447]], "relaxed_in": "r²SCAN", "starting_structure": "a guess, made by putting other elements into another crystal's structure, and relaxing or resizing it with learned potentials"}, "values": {"r²SCAN_gap_without_the_coupling_eV": 0.39, "r²SCAN_gap_with_the_coupling_eV": 0.3, "valence_top_at": "near k = (0.23, 0, 0.16)", "conduction_bottom_at": "near k = (0.08, 0, 0)", "valence_spin_splitting_meV": 110, "conduction_spin_splitting_meV": 110, "conduction_spin_splitting_coefficient_α_eV_Å": 0.75}, "ground_state": {"method": "r²SCAN", "program": "dft", "energy_above_hull_meV_per_atom": 58, "magnetic_order": "none"}, "notes_on_the_results": {"notes": ["r²SCAN's gap with the coupling, 0.30 eV, is well under HSE06's with spin–orbit coupling, 0.54, which can make the spin splittings many times too large.", "Without the coupling, neither edge is a threefold level that lies clear of the other bands, so no split-off energy is given.", "Spins at the valence edge: the band's two branches lie 112 meV apart. The edge is a valley away from the k-points at which time reversal makes them meet, so it has no linear coefficient. Of such points the band comes nearest to the edge at M, 133 meV lower, near which its branches part by 2αk, with α of 0.44 eV Å along [2 1 −2], 0.26 along [0 1 0], and 0.07 at right angles to both.", "Spins at the conduction edge: the band's two branches lie 113 meV apart. The edge lies 0.088 Å⁻¹ from Γ, where time reversal makes them meet, and 40 meV lower than the band there. Near Γ they part by 2αk, with a linear coefficient α of 0.75 eV Å across [0 0 1] and 0.41 along it. The spins point towards the point or away from it, in a radial pattern. Their component along any one axis makes up at most 38% of their squared length, with each direction of k weighted by its splitting squared. Rashba's pattern makes up 0% of the spins' squared length, with the same weights.", "The remaining notes are on the crystal's structure and ground state.", "Learned potentials relaxed some other structures of this formula and put them higher, and DFT didn't calculate them, so one may still be lower.", "In r²SCAN, a gap as narrow as this crystal's is often half the real one, or less."]}, "run_times": {"this_property": ["r²SCAN+SOC single point with band energies (15 atoms, 4×4×4 k-mesh, with a search for the band edges over many further k-points): 2.1 min on 16 vCPUs (Intel Xeon)."]}}